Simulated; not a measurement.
{"formula": "V4NiRu5", "space_group": "P4/mmm", "property": "plasma frequency and Fermi velocity", "method": {"name": "r²SCAN", "program": "The DFT code and BoltzTraP2 26.3.1", "known_error": "In our tests on 28 metals, its plasma frequencies missed the measured ones by 13% in the median and were mostly too high, most of all in the magnets Fe and FeSn, at 1.7 and 2.6 times the measured."}, "notes": ["BoltzTraP2 interpolated the bands from 1020 irreducible k-points. The sums over the Fermi surface are at 300 K, without spin–orbit coupling. The plasma frequency is Drude's, unscreened. All electrons are taken to have one mean free path λ, which isn't calculated. Correlations that make electrons heavier are left out.", "These are the figures of the magnetic order that is given, and can change much with that order.", "The remaining notes are on the crystal's structure and ground state.", "r²SCAN can give a metal moments that are too large, or that the real one lacks, and can choose the wrong order."], "values": {"plasma_frequency_eV": 3.33, "rms_fermi_velocity_1e5_m_per_s": 2.65, "resistivity_times_mean_free_path_1e-16_ohm_m2": 13.2, "lowest_plasma_frequency_eV": 2.35, "highest_plasma_frequency_eV": 3.73, "resistivity_times_mean_free_path_along_best_axis_1e-16_ohm_m2": 10.5, "resistivity_times_mean_free_path_along_worst_axis_1e-16_ohm_m2": 26.8, "spin_polarisation_of_current_percent": 6}, "structure": {"cell": {"a": 3.013, "c": 14.481}, "sites": [["V", "2g", 0, 0, 0.1849], ["V", "2g", 0, 0, 0.3955], ["Ni", "1a", 0, 0, 0], ["Ru", "1d", 0.5, 0.5, 0.5], ["Ru", "2h", 0.5, 0.5, 0.0972], ["Ru", "2h", 0.5, 0.5, 0.2958]], "relaxed_in": "r²SCAN", "starting_structure": "a calculated one from the Alexandria database"}, "ground_state": {"method": "r²SCAN", "program": "dft", "energy_above_hull_meV_per_atom": 45, "magnetic_order": "ferrimagnetic"}, "notes_on_the_results": {"notes": ["The plasma frequency is 3.73 eV in the ab plane and 2.35 along c, with a root mean square of 3.33.", "The resistivity times λ is 10.5 × 10⁻¹⁶ Ω m² in the ab plane and 26.8 along c, with a harmonic mean of 13.2.", "The mean plasma frequency is 2.42 eV for the majority spin and 2.29 eV for the minority spin, which add in squares. In these sums the two spins have 0.60 and 0.20 states per eV and atom, with root-mean-square velocities of 2.22 and 3.63 × 10⁵ m/s. With one relaxation time, the current's spin polarisation is 6%, in favour of the majority spin."]}, "run_times": {"this_property": ["r²SCAN single point with band energies, 9 runs (10 atoms, 676 k-points, spin-polarised): from 17 s (bands at 77 k-points) to 35 s (bands at 320 k-points) on 16 vCPUs (AMD EPYC), summing to 4.0 min.", "BoltzTraP2, band interpolation and Boltzmann transport, 4 runs (10 atoms): from 7 s (25 bands, 77 irreducible k-points) to 23 s (26 bands, 1,020 irreducible k-points) on 4 vCPUs (Intel Xeon), summing to 53 s.", "Together these used 67 vCPU-minutes."]}}